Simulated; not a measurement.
{"material": "amorphous Hf₀.₆Nb₀.₄O₂.₂ on monolayer MoS₂", "family": "amorphous insulators on monolayer channels", "design": {"channel": "MoS2", "host": "Hf", "guest": "Nb", "share": 0.4, "nitrogen": 0}, "what": "one periodic stack of amorphous Hf₀.₆Nb₀.₄O₂.₂ and monolayer MoS₂, with two interfaces", "formula": "Hf21Mo12Nb14H8O81S24", "method": "A stack is periodic, with one perfect trigonal prismatic sheet of 12 formula units between the two faces of a film of the insulator. The film was melted and quenched alone by the learned potential PET-MAD, with every mass set to 25 u, and four hydrogens on each face, which extra anions balance (two H₂O in an oxide). Restraints kept it within 21 Å, the anions apart, and each hydrogen on an anion near its face. That potential, with D3's dispersion, laid the sheet on the film and set the stack's height. Then r²SCAN+rVV10 relaxed its atoms for up to about eight steps at Γ, and r²SCAN at one other k-point lined up the sheet and the film's middle by the potentials at their atoms. The insulator's edges are medians over 6 cells of the glass alone, which PET-MAD quenched and r²SCAN relaxed. They are from PBE0 with 1/ε∞ of exact exchange, in one snapshot of PET-MAD's zero-point and 300 K vibrations. The sheet is cut from the 2H crystal, as r²SCAN+rVV10 relaxes that. Its edges are the free sheet's in HSE06, each moved as spin–orbit coupling moves r²SCAN's. The code is our DFT code, but for the crystal, the spin–orbit shifts and the glass's ε∞, which are VASP's.", "check_against_measurements": {"summary": "This method failed its check, against 20 barriers for holes by photoemission on MoS₂ and WS₂ of one or more layers. A change of insulator was 1.31 eV off (root mean square), where 0.5 was allowed and predicting no change gives 1.28. The values were 1.0 eV off, and the worst, one each of TiO₂ and ZnO, 2.5 eV. Three changes of channel on silica were 0.95 eV off, against 0.57. Six conduction edges by internal photoemission were from 0.4 eV too low to 1.4 eV too high. These figures are from before hydrogen was tethered to the anions in the melt. The channel's gap, which the barrier for electrons subtracts, is unchecked, as are the density, the permittivity and the bonds.", "properties": {}}, "caveats": ["The barriers rest on the dipoles of the film's faces, which the potential and the assumed amount of hydrogen set, and the standard errors leave that out. The potential feels no long-range field, and nothing keeps a film unpolarised. So a stack's barriers are for the film's middle, between faces whose own can differ by 2 eV. An insulator that is grown on a sheet may meet it quite differently, and its screening of the sheet's gap isn't included.", "A stack has a gap if r²SCAN gives it over 0.3 eV at its one k-point. The others are averaged in, and the mean is unsound if they are the majority.", "By our own rule, a cell is partly crystallised if its cations' strongest Bragg peak is over half a perfect crystal's. Glassy ones have 0.15 to 0.4 of it, and some lie between.", "The hybrid's gaps of these glasses can miss those of real films by about 2 eV either way. Silica's is 9.9 eV against a measured 8.9 (Afanas'ev and Stesmans, 2000).", "The quick quench leaves defects in some films, such as molecules of water, or silicon with under four anions."], "against_photoemission": "This very pair wasn't compared. In the check's Hf₀.₆₄Al₀.₃₆O₁.₈₂ on multilayer MoS₂, the barrier for holes is 0.34 eV below one group's measured value. In the check's HfO₂ on multilayer MoS₂, the barrier for holes is 0.19 eV above the median of 2 series of measurements (whose values span 0.2 eV). This design may miss by another amount.", "this_stack": {"electron_barrier_ev": 1.403, "hole_barrier_ev": 2.031, "r2scan_gap_at_one_k_point_ev": 2.135}, "mean_of_all_stacks": {"electron_barrier_ev": 1.162, "hole_barrier_ev": 2.266, "percent_with_a_gap": 100.0}, "partly_crystallised": false, "strongest_bragg_peak_of_the_cations": 0.256, "closest_pair_across_without_hydrogen": {"atoms": "S–O", "angstrom": 3.03}, "hydrogens_on_no_anion": 0, "oxygens_with_two_or_more_hydrogens": 0, "quench_ps": 13.8, "structure_from_learned_potential": {"lattice_angstrom": [[11.0, 0.0, 0.0], [-5.5, 9.526, 0.0], [0.0, 0.0, 25.636]], "sites_fractional": [["Mo", 0.1777, 0.6684, 0.0526], ["S", 0.8451, 0.3348, 0.9916], ["S", 0.8446, 0.3344, 0.1129], ["Mo", 0.3436, 0.001, 0.0522], ["S", 0.0115, 0.6682, 0.9917], ["S", 0.011, 0.6689, 0.1129], ["Mo", 0.1771, 0.1679, 0.0521], ["S", 0.8445, 0.8352, 0.9913], ["S", 0.8449, 0.836, 0.1128], ["Mo", 0.3437, 0.5013, 0.0526], ["S", 0.011, 0.1682, 0.9913], ["S", 0.011, 0.1681, 0.1128], ["Mo", 0.5112, 0.8364, 0.0526], ["S", 0.1779, 0.5022, 0.9919], ["S", 0.1774, 0.5017, 0.1132], ["Mo", 0.5105, 0.3342, 0.0519], ["S", 0.1771, 0.0015, 0.9914], ["S", 0.1772, 0.0018, 0.1128], ["Mo", 0.6786, 0.6689, 0.0522], ["S", 0.3438, 0.3349, 0.9915], ["S", 0.344, 0.3345, 0.1128], ["Mo", 0.8444, 0.0018, 0.0521], ["S", 0.5106, 0.6697, 0.9926], ["S", 0.5115, 0.6693, 0.113], ["Mo", 0.6785, 0.1681, 0.0521], ["S", 0.3442, 0.8346, 0.9917], ["S", 0.3444, 0.8359, 0.1132], ["Mo", 0.8458, 0.5012, 0.0523], ["S", 0.5114, 0.168, 0.9914], ["S", 0.5112, 0.1682, 0.1127], ["Mo", 0.0108, 0.8349, 0.0521], ["S", 0.6796, 0.5014, 0.9921], ["S", 0.6775, 0.5008, 0.112], ["Mo", 0.0112, 0.3348, 0.0523], ["S", 0.678, 0.0017, 0.9916], ["S", 0.6784, 0.0025, 0.113], ["O", 0.13, 0.1016, 0.5256], ["Hf", 0.3548, 0.5776, 0.5527], ["O", 0.5147, 0.8586, 0.4249], ["O", 0.5332, 0.7713, 0.5793], ["O", 0.856, 0.2625, 0.4931], ["Nb", 0.9606, 0.4909, 0.7861], ["O", 0.6334, 0.2989, 0.7242], ["Hf", 0.744, 0.5024, 0.6899], ["O", 0.9824, 0.5617, 0.5222], ["O", 0.2503, 0.5013, 0.3098], ["Hf", 0.0493, 0.4463, 0.482], ["O", 0.5798, 0.2979, 0.336], ["O", 0.0878, 0.943, 0.8226], ["Nb", 0.6943, 0.7569, 0.6103], ["Nb", 0.3842, 0.6783, 0.2845], ["Hf", 0.8887, 0.7844, 0.3866], ["O", 0.4013, 0.2642, 0.6253], ["Hf", 0.2185, 0.4143, 0.7991], ["O", 0.2629, 0.1577, 0.7151], ["Nb", 0.4199, 0.1982, 0.3793], ["Nb", 0.865, 0.0994, 0.7866], ["O", 0.6083, 0.7882, 0.6703], ["Nb", 0.7461, 0.4266, 0.3752], ["Nb", 0.5413, 0.5835, 0.4254], ["O", 0.3068, 0.2727, 0.3586], ["Hf", 0.1461, 0.7287, 0.5622], ["O", 0.1666, 0.4036, 0.5317], ["O", 0.8474, 0.4552, 0.3122], ["O", 0.3449, 0.4465, 0.4351], ["O", 0.7631, 0.7393, 0.8177], ["O", 0.8816, 0.6078, 0.4246], ["Nb", 0.6207, 0.2111, 0.783], ["O", 0.2442, 0.66, 0.5033], ["O", 0.699, 0.4221, 0.5127], ["O", 0.9387, 0.6396, 0.8069], ["O", 0.5111, 0.1998, 0.553], ["O", 0.5887, 0.0073, 0.5163], ["O", 0.3715, 0.7003, 0.7094], ["O", 0.4178, 0.0784, 0.7923], ["Hf", 0.2459, 0.2918, 0.4896], ["O", 0.5573, 0.8603, 0.298], ["Hf", 0.2459, 0.2871, 0.6569], ["O", 0.548, 0.5196, 0.8935], ["O", 0.0047, 0.2342, 0.3506], ["O", 0.4759, 0.6198, 0.2382], ["O", 0.0147, 0.8136, 0.5233], ["Hf", 0.5913, 0.5501, 0.8187], ["O", 0.7907, 0.923, 0.5523], ["O", 0.5745, 0.3494, 0.8277], ["O", 0.3002, 0.7611, 0.3457], ["O", 0.8023, 0.3302, 0.8172], ["O", 0.2996, 0.7524, 0.2457], ["O", 0.7492, 0.6068, 0.3438], ["O", 0.7957, 0.8817, 0.3545], ["Hf", 0.8775, 0.1885, 0.41], ["O", 0.7349, 0.7173, 0.4506], ["Hf", 0.5753, 0.4092, 0.5775], ["O", 0.2463, 0.2241, 0.8122], ["O", 0.0186, 0.7936, 0.3264], ["O", 0.2222, 0.8541, 0.4404], ["O", 0.329, 0.027, 0.3485], ["O", 0.7017, 0.6346, 0.5552], ["O", 0.8664, 0.0774, 0.8527], ["O", 0.1601, 0.5286, 0.4137], ["O", 0.2625, 0.0003, 0.2437], ["Hf", 0.9935, 0.0369, 0.5835], ["O", 0.7265, 0.6117, 0.2292], ["Hf", 0.3024, 0.735, 0.4231], ["Hf", 0.8656, 0.6248, 0.2806], ["O", 0.9109, 0.9691, 0.7547], ["Hf", 0.4623, 0.5828, 0.7052], ["O", 0.6812, 0.0806, 0.769], ["Nb", 0.0536, 0.8334, 0.6619], ["Nb", 0.2442, 0.0615, 0.7741], ["O", 0.1469, 0.5502, 0.8001], ["O", 0.2681, 0.6664, 0.6003], ["Nb", 0.638, 0.9013, 0.3625], ["O", 0.1469, 0.0181, 0.6249], ["O", 0.8629, 0.3658, 0.4072], ["Hf", 0.8402, 0.628, 0.4997], ["O", 0.0571, 0.2057, 0.624], ["Nb", 0.1697, 0.9655, 0.4775], ["O", 0.4998, 0.6771, 0.4888], ["O", 0.0324, 0.9418, 0.4308], ["O", 0.7151, 0.4068, 0.6245], ["O", 0.0787, 0.2722, 0.4454], ["O", 0.2756, 0.9372, 0.5421], ["Nb", 0.9327, 0.8128, 0.782], ["Hf", 0.218, 0.8534, 0.2951], ["O", 0.411, 0.4206, 0.5352], ["O", 0.4979, 0.0164, 0.6402], ["Hf", 0.4263, 0.8124, 0.6466], ["O", 0.2359, 0.8542, 0.6413], ["Nb", 0.6437, 0.8852, 0.4972], ["O", 0.6211, 0.5739, 0.6449], ["O", 0.3097, 0.1567, 0.4539], ["O", 0.1868, 0.3683, 0.8743], ["O", 0.9867, 0.6779, 0.6196], ["O", 0.4299, 0.565, 0.7935], ["O", 0.0528, 0.7021, 0.2422], ["O", 0.5106, 0.6579, 0.3664], ["O", 0.5744, 0.2057, 0.4291], ["O", 0.5815, 0.4411, 0.415], ["Hf", 0.6525, 0.2196, 0.4977], ["O", 0.0112, 0.2829, 0.7726], ["Hf", 0.1937, 0.3731, 0.3699], ["O", 0.3579, 0.4931, 0.6308], ["O", 0.8859, 0.7177, 0.711], ["O", 0.7778, 0.9937, 0.4478], ["O", 0.13, 0.8843, 0.7343], ["O", 0.7102, 0.0904, 0.3616], ["O", 0.9151, 0.4864, 0.7178], ["O", 0.2767, 0.3982, 0.722], ["O", 0.6055, 0.5232, 0.7397], ["Hf", 0.3687, 0.0654, 0.6061], ["O", 0.8886, 0.8653, 0.6324], ["H", 0.0928, 0.6703, 0.2159], ["H", 0.7311, 0.6099, 0.1918], ["H", 0.5614, 0.613, 0.2368], ["H", 0.3106, 0.0999, 0.2486], ["H", 0.2141, 0.2086, 0.8483], ["H", 0.5274, 0.5697, 0.9194], ["H", 0.5614, 0.3324, 0.8649], ["H", 0.1069, 0.3429, 0.8961]]}, "structure_after_r2scan": {"lattice_angstrom": [[11.0, 0.0, 0.0], [-5.5, 9.526, 0.0], [0.0, 0.0, 25.636]], "sites_fractional": [["Mo", 0.2078, 0.6809, 0.0506], ["S", 0.8743, 0.3471, 0.9891], ["S", 0.8736, 0.3475, 0.1111], ["Mo", 0.3732, 0.0139, 0.0505], ["S", 0.0412, 0.6808, 0.9892], ["S", 0.0402, 0.6803, 0.1107], ["Mo", 0.2062, 0.1798, 0.0512], ["S", 0.8742, 0.8481, 0.989], ["S", 0.8739, 0.8475, 0.1109], ["Mo", 0.3736, 0.5138, 0.0509], ["S", 0.0404, 0.1806, 0.9899], ["S", 0.0393, 0.1804, 0.1116], ["Mo", 0.5402, 0.8484, 0.0507], ["S", 0.2078, 0.5145, 0.9897], ["S", 0.2075, 0.5143, 0.1119], ["Mo", 0.5396, 0.347, 0.0502], ["S", 0.2069, 0.0145, 0.9895], ["S", 0.2063, 0.0127, 0.1117], ["Mo", 0.7075, 0.6812, 0.0497], ["S", 0.3709, 0.3449, 0.9904], ["S", 0.3739, 0.3472, 0.1119], ["Mo", 0.8731, 0.014, 0.0503], ["S", 0.54, 0.6825, 0.9902], ["S", 0.5414, 0.6814, 0.1112], ["Mo", 0.7071, 0.181, 0.0502], ["S", 0.3736, 0.8476, 0.9896], ["S", 0.3736, 0.8479, 0.1118], ["Mo", 0.874, 0.5137, 0.0498], ["S", 0.5398, 0.1806, 0.9892], ["S", 0.5402, 0.1807, 0.1112], ["Mo", 0.0403, 0.8475, 0.0501], ["S", 0.707, 0.5136, 0.989], ["S", 0.7073, 0.5137, 0.1102], ["Mo", 0.0408, 0.3478, 0.0505], ["S", 0.7066, 0.0142, 0.9894], ["S", 0.7071, 0.0149, 0.1114], ["O", 0.1205, 0.0973, 0.5286], ["Hf", 0.348, 0.5723, 0.5541], ["O", 0.5035, 0.8512, 0.4269], ["O", 0.523, 0.7625, 0.5826], ["O", 0.8443, 0.272, 0.4848], ["Nb", 0.9613, 0.4842, 0.7864], ["O", 0.6333, 0.29, 0.7256], ["Hf", 0.738, 0.493, 0.6915], ["O", 0.9742, 0.559, 0.5217], ["O", 0.244, 0.4993, 0.3127], ["Hf", 0.0466, 0.4434, 0.4841], ["O", 0.5712, 0.2877, 0.3376], ["O", 0.0849, 0.9397, 0.8238], ["Nb", 0.6848, 0.7488, 0.6123], ["Nb", 0.3649, 0.6734, 0.2827], ["Hf", 0.8814, 0.7896, 0.3868], ["O", 0.3918, 0.2573, 0.6268], ["Hf", 0.214, 0.408, 0.7999], ["O", 0.253, 0.1485, 0.7155], ["Nb", 0.4097, 0.1924, 0.3828], ["Nb", 0.8637, 0.0937, 0.7877], ["O", 0.6017, 0.7808, 0.6731], ["Nb", 0.7394, 0.4411, 0.364], ["Nb", 0.5319, 0.5776, 0.4277], ["O", 0.2965, 0.2688, 0.3624], ["Hf", 0.137, 0.7226, 0.5636], ["O", 0.1574, 0.3978, 0.5346], ["O", 0.8359, 0.4782, 0.2986], ["O", 0.3341, 0.4458, 0.4378], ["O", 0.7575, 0.7244, 0.8202], ["O", 0.8713, 0.6105, 0.4221], ["Nb", 0.6183, 0.2039, 0.7852], ["O", 0.2386, 0.6548, 0.5041], ["O", 0.685, 0.4151, 0.512], ["O", 0.9431, 0.6361, 0.8077], ["O", 0.5015, 0.1928, 0.5555], ["O", 0.5873, 0.0038, 0.5196], ["O", 0.3622, 0.6909, 0.7105], ["O", 0.4136, 0.0735, 0.7924], ["Hf", 0.2332, 0.2852, 0.4909], ["O", 0.5396, 0.8505, 0.2978], ["Hf", 0.2368, 0.2808, 0.6581], ["O", 0.5169, 0.5061, 0.8925], ["O", 0.9943, 0.234, 0.3506], ["O", 0.4581, 0.6201, 0.2353], ["O", 0.0023, 0.8075, 0.5248], ["Hf", 0.5817, 0.5382, 0.8202], ["O", 0.7818, 0.915, 0.5543], ["O", 0.5736, 0.342, 0.8307], ["O", 0.2909, 0.7626, 0.346], ["O", 0.8008, 0.3268, 0.8178], ["O", 0.2669, 0.737, 0.2462], ["O", 0.7419, 0.6232, 0.3395], ["O", 0.7869, 0.8881, 0.356], ["Hf", 0.8616, 0.1906, 0.4073], ["O", 0.7251, 0.7172, 0.4517], ["Hf", 0.5658, 0.4026, 0.5791], ["O", 0.2504, 0.2228, 0.8122], ["O", 0.0131, 0.8066, 0.3267], ["O", 0.2065, 0.8452, 0.4428], ["O", 0.3131, 0.022, 0.353], ["O", 0.6945, 0.628, 0.5569], ["O", 0.8747, 0.076, 0.8538], ["O", 0.1446, 0.5241, 0.4144], ["O", 0.3036, 0.0171, 0.2484], ["Hf", 0.9842, 0.0277, 0.5864], ["O", 0.7188, 0.6477, 0.2246], ["Hf", 0.2898, 0.7311, 0.4234], ["Hf", 0.8595, 0.6563, 0.2746], ["O", 0.9049, 0.9599, 0.7569], ["Hf", 0.4555, 0.5757, 0.707], ["O", 0.6784, 0.0724, 0.7728], ["Nb", 0.0434, 0.8238, 0.6641], ["Nb", 0.2395, 0.0546, 0.7748], ["O", 0.1488, 0.5484, 0.7991], ["O", 0.2579, 0.6593, 0.6013], ["Nb", 0.6216, 0.8932, 0.3625], ["O", 0.1371, 0.0084, 0.6266], ["O", 0.8322, 0.3585, 0.3943], ["Hf", 0.8292, 0.6202, 0.4988], ["O", 0.0461, 0.1962, 0.6262], ["Nb", 0.1563, 0.9596, 0.4798], ["O", 0.496, 0.6734, 0.4919], ["O", 0.0203, 0.9411, 0.4337], ["O", 0.707, 0.4006, 0.6252], ["O", 0.0673, 0.2698, 0.4466], ["O", 0.2648, 0.9307, 0.544], ["Nb", 0.9281, 0.8023, 0.7848], ["Hf", 0.2119, 0.8586, 0.2955], ["O", 0.4012, 0.4132, 0.536], ["O", 0.4868, 0.0085, 0.6428], ["Hf", 0.4162, 0.8037, 0.6481], ["O", 0.2256, 0.8451, 0.6426], ["Nb", 0.6412, 0.8824, 0.4974], ["O", 0.6124, 0.5664, 0.647], ["O", 0.2935, 0.1513, 0.456], ["O", 0.1693, 0.3584, 0.8741], ["O", 0.9765, 0.6694, 0.6212], ["O", 0.4252, 0.56, 0.793], ["O", 0.047, 0.7503, 0.2358], ["O", 0.5057, 0.6555, 0.3695], ["O", 0.533, 0.1693, 0.4351], ["O", 0.5756, 0.438, 0.413], ["Hf", 0.6358, 0.2104, 0.4984], ["O", 0.0068, 0.2799, 0.7726], ["Hf", 0.1838, 0.3679, 0.3716], ["O", 0.3503, 0.4863, 0.6319], ["O", 0.8769, 0.7093, 0.7138], ["O", 0.7715, 0.9964, 0.4488], ["O", 0.1231, 0.8759, 0.7355], ["O", 0.6904, 0.0818, 0.3624], ["O", 0.9142, 0.4851, 0.7184], ["O", 0.2691, 0.39, 0.7231], ["O", 0.5971, 0.5094, 0.7417], ["Hf", 0.3585, 0.0582, 0.6083], ["O", 0.8787, 0.8562, 0.6353], ["H", 0.0861, 0.7212, 0.2081], ["H", 0.719, 0.6366, 0.1873], ["H", 0.5515, 0.6297, 0.2316], ["H", 0.3772, 0.1108, 0.2557], ["H", 0.2329, 0.2089, 0.8494], ["H", 0.4557, 0.5204, 0.9152], ["H", 0.5668, 0.3282, 0.8681], ["H", 0.0862, 0.2899, 0.8921]]}, "definitions": "The barrier for holes is the channel's valence edge less the insulator's, and that for electrons is the insulator's conduction edge less the channel's. By our own rule, the glass's valence edge passes over one filled level for every 20 anions, which in oxides usually puts it 0.2 to 0.7 eV under the highest, and with nitrogen can put it further. Its conduction edge passes over up to as many empty levels that are spread over fewer than ten atoms.", "run_times": ["r²SCAN and HSE06 on the channel in our DFT code, 2 runs (3 to 12 atoms): 8 to 30 s each on 16 vCPUs (AMD EPYC, Intel Xeon).", "melt, quench and vibrations of the glass with PET-MAD, 6 runs (96 atoms): 1,964 to 2,461 s each on 4 vCPUs (AMD EPYC).", "r²SCAN relaxation of the glass in our DFT code, 6 runs (96 atoms): 124 to 821 s each on 16 vCPUs (AMD EPYC).", "levels of the glass in our DFT code, once with HSE06 and twice with dielectric-dependent PBE0, 6 runs (96 atoms): 454 to 756 s each on 16 vCPUs (AMD EPYC, Intel Xeon).", "melt and quench of the film with PET-MAD, 16 runs (124 atoms): 992 to 2,353 s each on 4 vCPUs (AMD EPYC, Intel Xeon).", "relaxation of the sheet on the film with PET-MAD and D3, 16 runs (160 atoms): 532 to 794 s each on 4 vCPUs (AMD EPYC).", "r²SCAN+rVV10 relaxation of the stack in our DFT code, 16 runs (160 atoms): 77 to 261 s each on 16 vCPUs (AMD EPYC, Intel Xeon)."]}